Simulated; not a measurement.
{"formula": "CaH2", "space_group": "P6_3/mmc", "property": "electric field gradients and quadrupole couplings", "method": {"name": "r²SCAN", "program": "dft", "known_error": "In our tests on 74 crystals, 83 quadrupole couplings of various elements lay typically 10% from the measured ones, and within 25% four times in five, though small ones can be far off."}, "notes": ["The gradients are for atoms at rest. Vzz is the tensor's principal value of largest size. A coupling is the size of eQVzz/h, for the isotope's tabulated quadrupole moment Q (Stone, IAEA, INDC(NDS)-0833, 2021). A site's number counts its element's sites in the structure's order.", "Our tests had no ²H.", "The remaining notes are on the crystal's structure and ground state.", "A real form can lie above another if it is made at high pressure or temperature. DFT can also misrank two forms, as r²SCAN puts rutile above anatase, and hcp Co above bcc.", "The gap in r²SCAN is typically 20 to 30% too narrow, by our tests."], "values": {"sites": {"Ca": {"Vzz_1e21_V_per_m2": 3.83, "asymmetry": 0.0, "Vzz_axis": "along c", "isotope": "43Ca", "quadrupole_coupling_size_MHz": 3.78, "highest_NQR_line_MHz": 0.809}, "H1": {"Vzz_1e21_V_per_m2": -0.057, "asymmetry": 0.0, "isotope": "2H", "quadrupole_coupling_size_MHz": 0.0039, "highest_NQR_line_MHz": 0.0029}, "H2": {"Vzz_1e21_V_per_m2": -0.25, "asymmetry": 0.0, "isotope": "2H", "quadrupole_coupling_size_MHz": 0.018, "highest_NQR_line_MHz": 0.013}}}, "measured": ["Measured on CaH2 (Pnma): field gradient asymmetry 0.7 (for Ca, give or take 0.2, by solid-state nuclear magnetic resonance, on a powder).", "Measured on CaH2 (Pnma): quadrupole coupling 1.2 MHz (for Ca, give or take 0.1, for ⁴³Ca, by solid-state nuclear magnetic resonance, on a powder)."], "structure": {"cell": {"a": 3.798, "c": 5.334}, "sites": [["Ca", "2c", "1/3", "2/3", 0.25], ["H", "2a", 0, 0, 0], ["H", "2d", "1/3", "2/3", 0.75]], "relaxed_in": "r²SCAN", "starting_structure": "a calculated one from the Materials Project"}, "ground_state": {"method": "r²SCAN", "program": "dft", "energy_above_hull_meV_per_atom": 61, "magnetic_order": "none"}, "notes_on_the_results": {"notes": ["The remaining notes are on the crystal's structure and ground state.", "The crystal's relaxation began in space group Cmcm with 6 atoms in the primitive cell, and ended within 0.03 Å of the higher symmetry of space group P6_3/mmc.", "The crystal lies 61 meV per atom above another structure of this formula, a measured one (COD 4103660) in space group Pnma."]}, "run_times": {"this_property": ["r²SCAN single point with electric field gradients (6 atoms, 600 k-points): 4 s on 4 vCPUs (AMD EPYC)."]}}